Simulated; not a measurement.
{"material": "amorphous Hf₀.₆Zr₀.₄O₂ on monolayer MoS₂", "family": "amorphous insulators on monolayer channels", "design": {"channel": "MoS2", "host": "Hf", "guest": "Zr", "share": 0.4, "nitrogen": 0}, "what": "band alignment of amorphous Hf₀.₆Zr₀.₄O₂ and monolayer MoS₂, as the mean of 16 stacks", "method": "A stack is periodic, with one perfect trigonal prismatic sheet of 12 formula units between the two faces of a film of the insulator. The film was melted and quenched alone by the learned potential PET-MAD, with every mass set to 25 u, and four hydrogens on each face, which extra anions balance (two H₂O in an oxide). Restraints kept it within 21 Å, the anions apart, and each hydrogen on an anion near its face. That potential, with D3's dispersion, laid the sheet on the film and set the stack's height. Then r²SCAN+rVV10 relaxed its atoms for up to about eight steps at Γ, and r²SCAN at one other k-point lined up the sheet and the film's middle by the potentials at their atoms. The insulator's edges are medians over 6 cells of the glass alone, which PET-MAD quenched and r²SCAN relaxed. They are from PBE0 with 1/ε∞ of exact exchange, in one snapshot of PET-MAD's zero-point and 300 K vibrations. The sheet is cut from the 2H crystal, as r²SCAN+rVV10 relaxes that. Its edges are the free sheet's in HSE06, each moved as spin–orbit coupling moves r²SCAN's. The code is our DFT code, but for the crystal, the spin–orbit shifts and the glass's ε∞, which are VASP's. The optical permittivity is from r²SCAN in VASP.", "check_against_measurements": {"summary": "This method failed its check, against 20 barriers for holes by photoemission on MoS₂ and WS₂ of one or more layers. A change of insulator was 1.31 eV off (root mean square), where 0.5 was allowed and predicting no change gives 1.28. The values were 1.0 eV off, and the worst, one each of TiO₂ and ZnO, 2.5 eV. Three changes of channel on silica were 0.95 eV off, against 0.57. Six conduction edges by internal photoemission were from 0.4 eV too low to 1.4 eV too high. These figures are from before hydrogen was tethered to the anions in the melt. The channel's gap, which the barrier for electrons subtracts, is unchecked, as are the density, the permittivity and the bonds.", "properties": {}}, "caveats": ["The barriers rest on the dipoles of the film's faces, which the potential and the assumed amount of hydrogen set, and the standard errors leave that out. The potential feels no long-range field, and nothing keeps a film unpolarised. So a stack's barriers are for the film's middle, between faces whose own can differ by 2 eV. An insulator that is grown on a sheet may meet it quite differently, and its screening of the sheet's gap isn't included.", "A stack has a gap if r²SCAN gives it over 0.3 eV at its one k-point. The others are averaged in, and the mean is unsound if they are the majority.", "By our own rule, a cell is partly crystallised if its cations' strongest Bragg peak is over half a perfect crystal's. Glassy ones have 0.15 to 0.4 of it, and some lie between.", "The hybrid's gaps of these glasses can miss those of real films by about 2 eV either way. Silica's is 9.9 eV against a measured 8.9 (Afanas'ev and Stesmans, 2000).", "The quick quench leaves defects in some films, such as molecules of water, or silicon with under four anions."], "against_photoemission": "This very pair wasn't compared. In the check's Hf₀.₆₄Al₀.₃₆O₁.₈₂ on multilayer MoS₂, the barrier for holes is 0.34 eV below one group's measured value. In the check's HfO₂ on multilayer MoS₂, the barrier for holes is 0.19 eV above the median of 2 series of measurements (whose values span 0.2 eV). This design may miss by another amount.", "percent_of_stacks_with_a_gap": 100.0, "channel_gap_ev": 2.088, "values": {"electron_barrier_ev": 2.072, "hole_barrier_ev": 1.637, "insulator_gap_ev": 5.797, "density_g_cm3": 7.466, "optical_permittivity": 4.256}, "standard_errors_of_sampling": {"electron_barrier_ev": 0.158, "hole_barrier_ev": 0.118, "insulator_gap_ev": 0.108, "density_g_cm3": 0.045, "optical_permittivity": 0.032}, "standard_deviation_between_stacks_ev": 0.399, "with_the_glass_edges_from": {"r2scan": {"electron_barrier_ev": 1.468, "hole_barrier_ev": 0.733}, "hse06": {"electron_barrier_ev": 1.859, "hole_barrier_ev": 1.431}, "dielectric_dependent_pbe0_at_rest": {"electron_barrier_ev": 2.171, "hole_barrier_ev": 1.748}}, "partly_crystallised_but_counted_with_the_rest": {"stacks": "1 of 16", "cells_of_the_glass": "0 of 6"}, "estimate_for_four_sheets": {"how": "No such stack was calculated. Four free sheets' edges are placed by the potentials at their outermost sheet's atoms, in the monolayer's line-up. They are from a 6×6 k-mesh, which can widen the gap by about 0.1 eV.", "electron_barrier_ev": 2.08, "hole_barrier_ev": 2.177, "channel_gap_ev": 1.541}, "definitions": "The barrier for holes is the channel's valence edge less the insulator's, and that for electrons is the insulator's conduction edge less the channel's. By our own rule, the glass's valence edge passes over one filled level for every 20 anions, which in oxides usually puts it 0.2 to 0.7 eV under the highest, and with nitrogen can put it further. Its conduction edge passes over up to as many empty levels that are spread over fewer than ten atoms.", "run_times": ["r²SCAN and HSE06 on the channel in our DFT code, 2 runs (3 to 12 atoms): 8 to 30 s each on 16 vCPUs (AMD EPYC, Intel Xeon).", "melt, quench and vibrations of the glass with PET-MAD, 6 runs (99 atoms): 1,323 to 3,395 s each on 4 vCPUs (AMD EPYC, Intel Xeon).", "r²SCAN relaxation of the glass in our DFT code, 6 runs (99 atoms): 97 to 280 s each on 16 vCPUs (AMD EPYC, Intel Xeon).", "levels of the glass in our DFT code, once with HSE06 and twice with dielectric-dependent PBE0, 6 runs (99 atoms): 339 to 911 s each on 16 vCPUs (AMD EPYC, Intel Xeon).", "melt and quench of the film with PET-MAD, 16 runs (117 atoms): 685 to 2,008 s each on 4 vCPUs (AMD EPYC, Intel Xeon).", "relaxation of the sheet on the film with PET-MAD and D3, 16 runs (153 atoms): 316 to 652 s each on 4 vCPUs (AMD EPYC, Intel Xeon).", "r²SCAN+rVV10 relaxation of the stack in our DFT code, 16 runs (153 atoms): 73 to 204 s each on 16 vCPUs (AMD EPYC, Intel Xeon)."]}